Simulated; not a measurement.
{"material": "amorphous SiO₂/largely crystalline HfO₂ with an oxide layer of 50% Ce and 50% Cs, at 3.6×10¹⁴ cations/cm²", "family": "thinner and thicker dipole layers between amorphous silica and largely crystalline hafnia", "design": {"dopant": "Ce", "codopant": "Cs", "share": 50, "cations": 4}, "added_cations_1e14_per_cm2": {"Ce": 1.81, "Cs": 1.81}, "method": "Learned potentials made this structure. NEP89 quenched the two films, and PET-MAD relaxed them, and then, with every mass set to 25 u, melted the middle of the stack at 5000 K, held it at 3200 K for 4.5 ps, cooled it to 1400 K in 9 ps and then to 100 K, and relaxed it. r²SCAN at 500 eV (PAW, Γ point, dipole correction) then relaxed it for up to 12 steps, towards 0.12 eV/Å. Atoms tagged 0 stayed where the potentials put them, and those tagged 2 moved as one body. The undoped stacks' and crystalline oxides' values were calculated beforehand in the DFT code, with the same PAW files. A threshold shift is the vacuum step of a blank, which is the same stack with a layer of HfO₂, less this stack's. The blank's layer has as many cations as this one. What HSE06 adds to the blank is taken from a blank with eight. No cell was tested for whether bonds still join the silica to the hafnia.", "check_against_measurements": "At this dose the method failed its check. With La, Al and Y, mean shifts from the blank were 0.165 V off, where predicting no shift gives 0.166, though the three came out in the measured order. From the stack with no layer, which wasn't the check's zero, they were 0.05 V off. The measured values were interpolated or scaled from other doses, and the other elements and quantities are unchecked at this one. No measured shift was compared for Ce. No measured shift was compared for Cs.", "limits": "There is no silicon channel, gate metal or fixed charge, and the layer was put at the interface by hand. The potentials have no explicit long-range electrostatics. PET-MAD's energies favour large dipoles more than r²SCAN's do, so it probably exaggerates differences between layers. The slab's free faces can set its gap. The melt's height is fixed by an assumed volume for each oxide, which the added thickness mostly repeats.", "note": "This is one small glass. Its step scatters from glass to glass by 0.6 to 1.2 V, depending on the layer, so only the mean of many is a prediction. A state's shares are as the DFT code divides it among the atoms, and another division would give other shares.", "zero_of_the_shifts": "The blank only adds HfO₂ to HfO₂, which should shift nothing, yet its vacuum step lies 0.21 ± 0.05 V from that of the stack with no layer, for an unknown cause. So the zero of these shifts is unsure by about that much, and those from the blank were mostly more negative than the measured ones.", "threshold_shift_of_all_cells_V": {"mean": -0.886, "standard_error": 0.075, "cells": 119, "mean_from_the_stack_with_no_layer": -0.658}, "r2SCAN": {"vacuum_step_hafnia_less_silica_eV": -1.304, "slab_gap_eV": 1.442, "highest_filled_state_shares": {"O": 0.93, "Si": 0.04, "Hf": 0.0, "Ce": 0.01, "Cs": 0.02}, "lowest_empty_state_shares": {"O": 0.05, "Si": 0.0, "Hf": 0.01, "Ce": 0.94, "Cs": 0.0}, "threshold_shift_V": 0.081, "largest_force_left_eV_per_angstrom": 2.066, "dopants": {"Ce": {"effective_coordination_number": 5.23, "oxygen_bond_angstrom": 2.257, "share_of_its_oxygens_on_Si": 0.33, "share_of_its_oxygens_on_Hf": 0.67}, "Cs": {"effective_coordination_number": 9.06, "oxygen_bond_angstrom": 3.146, "share_of_its_oxygens_on_Si": 0.61, "share_of_its_oxygens_on_Hf": 0.44}}, "Si_O_Si_bridges": 44, "oxygens_on_one_Si": 8, "O_O_bonds": 0}, "structure_from_the_learned_potentials": {"cell_angstrom": [10.5, 10.5, 28.0], "elements": "O O Si O Si O Si O O O O Si O Si O O Si O O O O O O Si O O O O Si O O O Si Si Si O O Si O O Si O Si O O Si Si O O Si O Si Si O Si Si O O O O O O O O O O O Si O O Si Si Hf O O Hf O Hf Hf O O O O O O Hf O Hf O O O O O Hf Hf O Hf Hf O O Hf Hf O O Hf Hf Hf O O Hf O Hf O O O O O O Hf Hf O O O Hf O Hf O O O O O O O O O O O O Hf O O O Hf Hf O Ce O Cs Ce O O Cs O", "tags": "111000110001001010101111110011110111101001001100010100001011100110110101222222112212222211212222122111211211212111222212121211211121111121121121111111111", "positions_angstrom": [[6.989, 3.282, 10.511], [3.494, 6.244, 9.717], [0.579, 6.218, 10.954], [10.055, 2.446, 8.981], [4.059, 4.326, 6.031], [10.076, 6.903, 7.822], [4.419, 7.057, 10.761], [9.636, 0.638, 12.906], [9.13, 8.247, 5.944], [6.52, 6.773, 7.786], [8.006, 0.011, 5.876], [3.363, 9.808, 11.553], [5.602, 4.932, 5.965], [1.937, 6.441, 5.723], [1.157, 7.231, 9.766], [5.473, 0.71, 6.613], [6.541, 5.813, 12.661], [7.048, 4.171, 8.018], [2.313, 2.404, 13.069], [9.766, 10.467, 7.729], [8.858, 0.555, 10.249], [5.608, 7.826, 9.956], [3.072, 2.13, 10.462], [3.94, 1.293, 9.388], [5.369, 1.944, 8.982], [9.931, 7.249, 11.556], [3.003, 5.303, 5.185], [2.064, 6.485, 7.348], [8.493, 0.408, 11.862], [6.657, 6.468, 14.125], [1.891, 4.083, 9.319], [5.002, 6.079, 12.004], [3.913, 1.186, 6.457], [8.45, 7.834, 11.202], [6.112, 3.401, 9.183], [3.794, 10.067, 13.103], [1.646, 5.675, 12.047], [9.46, 9.825, 6.239], [4.8, 4.248, 9.627], [7.665, 1.368, 8.07], [1.809, 9.397, 5.98], [8.212, 7.924, 9.601], [6.841, 5.403, 6.962], [6.835, 9.361, 7.989], [7.213, 1.468, 12.265], [0.444, 3.507, 9.872], [6.793, 7.977, 8.844], [0.389, 10.054, 5.455], [3.007, 0.001, 5.748], [3.713, 9.746, 14.696], [3.948, 2.685, 5.739], [3.359, 4.759, 9.076], [1.074, 7.456, 8.183], [0.328, 6.162, 5.418], [9.141, 1.09, 8.745], [9.542, 6.713, 6.296], [1.92, 0.107, 11.545], [3.537, 4.511, 7.511], [4.175, 10.397, 10.237], [9.784, 3.902, 17.037], [10.245, 4.917, 10.308], [3.166, 1.264, 7.903], [1.465, 8.93, 7.543], [0.656, 2.574, 11.181], [3.449, 8.2, 11.398], [2.218, 7.992, 5.218], [8.091, 9.255, 11.906], [6.461, 2.923, 12.039], [8.254, 5.712, 6.182], [6.481, 1.285, 17.186], [6.946, 0.243, 7.119], [1.973, 1.752, 11.626], [9.957, 8.792, 22.378], [2.953, 2.295, 20.809], [8.202, 4.699, 22.805], [8.206, 0.884, 21.289], [9.951, 2.297, 20.806], [4.704, 0.884, 21.292], [4.837, 5.132, 17.011], [1.132, 1.14, 19.15], [2.953, 7.542, 20.793], [1.205, 9.936, 22.81], [8.244, 8.844, 18.714], [8.208, 9.941, 22.81], [9.955, 5.015, 20.99], [6.456, 8.793, 22.382], [6.454, 10.269, 21.0], [1.206, 6.13, 21.273], [2.257, 9.766, 15.493], [8.278, 1.224, 19.056], [4.702, 9.94, 22.815], [1.138, 6.394, 19.129], [9.96, 7.543, 20.79], [2.955, 3.548, 22.391], [6.454, 3.551, 22.386], [8.203, 2.255, 22.762], [2.927, 2.396, 18.77], [9.953, 3.549, 22.388], [9.956, 10.269, 20.994], [4.459, 3.617, 18.294], [4.846, 0.102, 17.419], [8.265, 5.111, 17.59], [4.706, 2.253, 22.766], [1.585, 4.646, 15.2], [6.415, 7.817, 18.691], [1.205, 0.884, 21.288], [10.05, 7.819, 18.574], [2.96, 6.108, 17.209], [1.205, 7.494, 22.748], [6.341, 7.986, 15.303], [1.205, 4.693, 22.806], [1.059, 5.115, 16.98], [4.392, 4.656, 15.189], [8.119, 6.404, 19.126], [6.455, 5.016, 20.985], [8.208, 7.5, 22.744], [6.45, 2.295, 20.806], [2.957, 5.013, 20.992], [2.97, 7.456, 18.724], [8.206, 6.133, 21.271], [7.484, 6.651, 11.692], [4.706, 4.697, 22.806], [9.906, 6.435, 17.087], [2.954, 8.791, 22.38], [6.47, 6.609, 16.945], [9.974, 2.466, 18.602], [1.2, 2.25, 22.763], [4.824, 6.366, 19.096], [6.63, 4.044, 17.144], [4.43, 8.282, 14.921], [6.457, 7.546, 20.792], [2.978, 1.028, 17.341], [8.276, 3.718, 19.043], [4.796, 1.235, 19.198], [1.495, 8.866, 18.505], [7.075, 4.279, 12.814], [4.708, 7.5, 22.744], [7.86, 9.213, 15.135], [6.537, 2.591, 18.675], [2.955, 10.268, 20.997], [1.412, 3.62, 18.337], [6.296, 9.142, 17.117], [4.705, 6.132, 21.271], [1.248, 10.399, 17.185], [4.416, 8.896, 18.578], [8.28, 10.324, 16.917], [4.69, 0.265, 15.459], [0.104, 8.616, 13.924], [3.197, 4.303, 13.455], [10.125, 9.125, 16.951], [10.185, 1.217, 16.98], [9.75, 3.223, 13.894], [4.907, 3.062, 12.458]]}, "structure_after_r2SCAN": {"cell_angstrom": [10.5, 10.5, 28.0], "elements": "O O Si O Si O Si O O O O Si O Si O O Si O O O O O O Si O O O O Si O O O Si Si Si O O Si O O Si O Si O O Si Si O O Si O Si Si O Si Si O O O O O O O O O O O Si O O Si Si Hf O O Hf O Hf Hf O O O O O O Hf O Hf O O O O O Hf Hf O Hf Hf O O Hf Hf O O Hf Hf Hf O O Hf O Hf O O O O O O Hf Hf O O O Hf O Hf O O O O O O O O O O O O Hf O O O Hf Hf O Ce O Cs Ce O O Cs O", "tags": "111000110001001010101111110011110111101001001100010100001011100110110101222222112212222211212222122111211211212111222212121211211121111121121121111111111", "positions_angstrom": [[7.127, 3.248, 10.412], [3.502, 6.227, 9.734], [0.593, 6.193, 10.904], [10.055, 2.446, 8.981], [4.059, 4.326, 6.031], [10.076, 6.903, 7.822], [4.442, 7.045, 10.754], [9.7, 0.837, 13.071], [9.13, 8.247, 5.944], [6.52, 6.773, 7.786], [8.006, 0.011, 5.876], [3.566, 9.843, 11.337], [5.602, 4.932, 5.965], [1.937, 6.441, 5.723], [1.16, 7.245, 9.76], [5.473, 0.71, 6.613], [6.558, 5.794, 12.683], [7.048, 4.171, 8.018], [2.419, 2.401, 13.032], [9.766, 10.467, 7.729], [8.991, 0.552, 10.289], [5.627, 7.8, 9.962], [3.176, 2.055, 10.464], [3.984, 1.277, 9.311], [5.399, 1.958, 8.948], [9.961, 7.216, 11.57], [3.003, 5.303, 5.185], [2.064, 6.485, 7.348], [8.653, 0.486, 11.92], [6.675, 6.302, 14.232], [1.948, 4.032, 9.341], [5.053, 6.048, 11.984], [3.913, 1.186, 6.457], [8.52, 7.906, 11.263], [6.144, 3.399, 9.163], [4.373, 10.383, 12.555], [1.699, 5.663, 11.924], [9.46, 9.825, 6.239], [4.846, 4.258, 9.637], [7.665, 1.368, 8.07], [1.809, 9.397, 5.98], [8.189, 7.928, 9.673], [6.841, 5.403, 6.962], [6.835, 9.361, 7.989], [7.366, 1.5, 12.232], [0.494, 3.458, 9.866], [6.793, 7.977, 8.844], [0.389, 10.054, 5.455], [3.007, 0.001, 5.748], [4.705, 10.166, 14.138], [3.948, 2.685, 5.739], [3.395, 4.743, 9.077], [1.074, 7.456, 8.183], [0.328, 6.162, 5.418], [9.141, 1.09, 8.745], [9.542, 6.713, 6.296], [2.079, 0.035, 11.561], [3.537, 4.511, 7.511], [4.175, 10.288, 9.909], [10.902, 4.48, 16.517], [10.272, 4.861, 10.304], [3.166, 1.264, 7.903], [1.465, 8.93, 7.543], [0.743, 2.456, 11.131], [3.53, 8.23, 11.401], [2.218, 7.992, 5.218], [8.242, 9.337, 12.0], [6.627, 2.912, 11.937], [8.254, 5.712, 6.182], [7.696, 1.77, 16.44], [6.946, 0.243, 7.119], [2.082, 1.687, 11.633], [11.136, 9.434, 21.697], [4.132, 2.936, 20.128], [9.381, 5.34, 22.124], [9.385, 1.526, 20.608], [11.131, 2.939, 20.125], [5.883, 1.526, 20.612], [5.934, 5.479, 16.112], [2.289, 1.716, 18.473], [4.133, 8.184, 20.112], [2.384, 10.578, 22.129], [9.348, 9.477, 17.836], [9.387, 10.583, 22.13], [11.135, 5.657, 20.309], [7.635, 9.435, 21.701], [7.633, 10.911, 20.319], [2.386, 6.772, 20.592], [3.366, 10.114, 15.071], [9.422, 1.816, 18.403], [5.881, 10.582, 22.134], [2.327, 6.973, 18.429], [11.139, 8.185, 20.109], [4.135, 4.19, 21.71], [7.634, 4.193, 21.705], [9.382, 2.897, 22.081], [4.138, 2.98, 18.094], [11.133, 4.191, 21.707], [11.136, 10.911, 20.313], [5.696, 4.189, 17.682], [6.01, 0.701, 16.624], [9.363, 5.684, 17.01], [5.886, 2.895, 22.085], [2.367, 5.236, 14.664], [7.532, 8.448, 17.994], [2.384, 1.525, 20.607], [11.144, 8.433, 17.909], [4.158, 6.614, 16.524], [2.384, 8.136, 22.067], [7.377, 8.265, 14.712], [2.385, 5.334, 22.125], [2.173, 5.701, 16.545], [4.969, 4.401, 14.818], [9.326, 7.069, 18.498], [7.634, 5.658, 20.304], [9.387, 8.142, 22.063], [7.63, 2.937, 20.125], [4.136, 5.655, 20.311], [4.164, 8.041, 18.027], [9.385, 6.775, 20.59], [7.488, 6.879, 11.958], [5.886, 5.339, 22.126], [11.035, 6.99, 16.502], [4.134, 9.433, 21.7], [7.645, 7.111, 16.422], [11.073, 2.986, 17.949], [2.38, 2.892, 22.082], [5.959, 7.062, 18.503], [7.825, 4.526, 16.38], [5.514, 8.763, 14.247], [7.636, 8.188, 20.111], [4.132, 1.626, 16.646], [9.342, 4.319, 18.451], [5.986, 1.78, 18.484], [2.615, 9.448, 17.943], [7.177, 4.306, 12.683], [5.888, 8.141, 22.063], [9.225, 8.889, 14.619], [7.708, 3.101, 17.961], [4.134, 10.909, 20.316], [2.585, 4.171, 17.745], [7.374, 9.673, 16.195], [5.885, 6.774, 20.59], [2.383, 10.982, 16.649], [5.588, 9.508, 17.804], [9.478, 10.717, 15.816], [5.695, 0.817, 14.677], [1.398, 8.39, 13.585], [3.553, 4.29, 13.198], [11.335, 9.662, 16.25], [11.283, 1.745, 16.309], [10.09, 3.754, 13.632], [5.06, 2.974, 12.231]]}, "run_times": ["melt and quench of 2 cells with the learned potential PET-MAD, 64 runs (153 atoms): 3,071 to 5,132 s each on 4 vCPUs (AMD EPYC, Intel Xeon).", "r²SCAN relaxation, 125 runs (153 atoms): 310 to 4,930 s each on 16 vCPUs (AMD EPYC, Intel Xeon).", "HSE06 single point, 4 runs (153 atoms): 398 to 984 s each on 16 vCPUs (AMD EPYC, Intel Xeon).", "r²SCAN relaxation, with no result as it passed its time limit: 21,604 s on 16 vCPUs (AMD EPYC)."]}